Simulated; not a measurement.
{"formula": "Ca2CuGa7", "space_group": "P4mm", "property": "electric field gradients and quadrupole couplings", "method": {"name": "r²SCAN", "program": "dft", "known_error": "In our tests on 74 crystals, 83 quadrupole couplings of various elements lay typically 10% from the measured ones, and within 25% four times in five, though small ones can be far off."}, "notes": ["The gradients are for atoms at rest. Vzz is the tensor's principal value of largest size. A coupling is the size of eQVzz/h, for the isotope's tabulated quadrupole moment Q (Stone, IAEA, INDC(NDS)-0833, 2021). A site's number counts its element's sites in the structure's order."], "caution": "The crystal's structure or ground state is in some doubt; see the notes after the results.", "structure": {"cell": {"a": 4.146, "c": 10.996}, "sites": [["Ca", "1a", 0, 0, 0], ["Ca", "1b", 0.5, 0.5, 0.4883], ["Cu", "1a", 0, 0, 0.3768], ["Ga", "1a", 0, 0, 0.5947], ["Ga", "1b", 0.5, 0.5, 0.1073], ["Ga", "1b", 0.5, 0.5, 0.8827], ["Ga", "2c", 0.5, 0, 0.2522], ["Ga", "2c", 0.5, 0, 0.7415]], "relaxed_in": "r²SCAN", "starting_structure": "a guess, made by putting other elements into another crystal's structure, and relaxing or resizing it with learned potentials"}, "values": {"sites": {"Ca1": {"Vzz_1e21_V_per_m2": 1.16, "asymmetry": 0.0, "isotope": "43Ca", "quadrupole_coupling_size_MHz": 1.15, "highest_NQR_line_MHz": 0.246}, "Ca2": {"Vzz_1e21_V_per_m2": 1.55, "asymmetry": 0.0, "isotope": "43Ca", "quadrupole_coupling_size_MHz": 1.53, "highest_NQR_line_MHz": 0.328}, "Cu": {"Vzz_1e21_V_per_m2": -3.47, "asymmetry": 0.0, "Vzz_axis": "along c (towards a neighbouring Ga)", "isotope": "63Cu", "quadrupole_coupling_size_MHz": 18.4, "highest_NQR_line_MHz": 9.22}, "Ga1": {"Vzz_1e21_V_per_m2": -6.52, "asymmetry": 0.0, "isotope": "69Ga", "quadrupole_coupling_size_MHz": 27.0, "highest_NQR_line_MHz": 13.5}, "Ga2": {"Vzz_1e21_V_per_m2": -1.38, "asymmetry": 0.0, "isotope": "69Ga", "quadrupole_coupling_size_MHz": 5.7, "highest_NQR_line_MHz": 2.85}, "Ga3": {"Vzz_1e21_V_per_m2": -2.94, "asymmetry": 0.0, "isotope": "69Ga", "quadrupole_coupling_size_MHz": 12.2, "highest_NQR_line_MHz": 6.08}, "Ga4": {"Vzz_1e21_V_per_m2": -5.25, "asymmetry": 0.79, "isotope": "69Ga", "quadrupole_coupling_size_MHz": 21.7, "highest_NQR_line_MHz": 11.9}, "Ga5": {"Vzz_1e21_V_per_m2": -5.36, "asymmetry": 0.08, "isotope": "69Ga", "quadrupole_coupling_size_MHz": 22.2, "highest_NQR_line_MHz": 11.1}}}, "ground_state": {"method": "r²SCAN", "program": "dft", "energy_above_hull_meV_per_atom": 0, "magnetic_order": "none"}, "notes_on_the_results": {"notes": ["By Löwdin's projections, Cu's d orbitals hold 9.70 electrons, and dxy + dx²−y² − (dxz + dyz)/2 − dz² is −0.01, with z along the axis of Vzz. These counts move charge from anions to cations, so they compare only between sites with like neighbours, and to about 0.03 electron. A positive imbalance makes Vzz more positive, but uneven p orbitals, which aren't counted, often outweigh it.", "At Ca1, Ca2, Ga1, Ga2, Ga3, Ga4 and Ga5, a coarser mesh of k-points may change the gradient by up to a quarter, or by 0.04 × 10²¹ V/m² where it is small.", "The remaining notes are on the crystal's structure and ground state.", "Learned potentials relaxed some other structures of this formula and put them higher, and DFT didn't calculate them, so one may still be lower."]}, "run_times": {"this_property": ["r²SCAN single point with electric field gradients (10 atoms, 2,000 k-points): 28 s on 16 vCPUs (AMD EPYC).", "r²SCAN single point with electric field gradients (10 atoms, 968 k-points): 51 s on 4 vCPUs (AMD EPYC).", "r²SCAN single point (10 atoms, 432 k-points): 37 s on 4 vCPUs (AMD EPYC).", "Together these used 13 vCPU-minutes."]}}